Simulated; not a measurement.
{"formula": "Ta2NbWCo2", "space_group": "Fmm2", "property": "Bader charges", "method": {"name": "r²SCAN, with Bader's analysis of the density", "program": "our DFT code", "known_error": "In our tests on over 100 crystals, our DFT code's and VASP's mean charges of an element differed by 0.01 e in the median, and by about 0.3 e at most, in perchlorates, where our DFT code's match a calculation with all the electrons."}, "notes": ["A Bader charge is not an oxidation state: in a salt it's usually smaller, and in an alloy it also counts how the atoms share the space.", "Our own script averages the atoms' charges, and gives any maximum of the density on a bond between two like atoms of a non-metal or metalloid to those atoms.", "Electrons between the atoms, as in an electride, count as an atom's unless the density has a maximum there.", "The values leave out spin–orbit coupling.", "The remaining notes are on the crystal's structure and ground state.", "r²SCAN puts the magnetic metals Cr, Fe and Co too low in energy beside many of their compounds, so one that has been made can seem unstable, most of all where that element is among its competing phases."], "structure": {"cell": {"a": 4.911, "b": 8.613, "c": 8.491}, "sites": [["Ta", "8c", 0, 0.1611, 0], ["Nb", "4a", 0, 0, 0.3416], ["W", "4a", 0, 0, 0.6612], ["Co", "8b", 0.25, 0.25, 0.2495]], "relaxed_in": "r²SCAN", "starting_structure": "a calculated one, made by putting other elements into a structure from the Materials Project or the Crystallography Open Database and relaxing it with the learned potential PET-OMat"}, "values": {"mean_charges_e": {"Ta": 0.76, "Nb": 0.93, "W": -0.17, "Co": -1.14}, "mean_basin_volumes_Å3": {"Ta": 15.3, "Nb": 14.1, "W": 18.3, "Co": 13.4}}, "ground_state": {"method": "r²SCAN", "program": "our DFT code", "energy_above_hull_meV_per_atom": 74, "magnetic_order": "none"}, "run_times": {"this_property": ["Our DFT code, r²SCAN single point with Bader charges (6 atoms, 10×10×10 k-mesh): 62 s on 4 vCPUs (Intel Xeon)."]}}